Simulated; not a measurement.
{"formula": "Zr4C2Sb", "space_group": "Cmcm", "property": "Bader charges", "method": {"name": "r²SCAN, with Bader's analysis of the density", "program": "our DFT code", "known_error": "In our tests on over 100 crystals, our DFT code's and VASP's mean charges of an element differed by 0.01 e in the median, and by about 0.3 e at most, in perchlorates, where our DFT code's match a calculation with all the electrons."}, "notes": ["Sites are numbered by element in the order of the structure's list, and are given only where an element's atoms differ by 0.05 e or more.", "A Bader charge is not an oxidation state: in a salt it's usually smaller, and in an alloy it also counts how the atoms share the space.", "Our own script averages the atoms' charges, and gives any maximum of the density on a bond between two like atoms of a non-metal or metalloid to those atoms.", "Electrons between the atoms, as in an electride, count as an atom's unless the density has a maximum there.", "The values leave out spin–orbit coupling."], "structure": {"cell": {"a": 3.544, "b": 11.363, "c": 12.029}, "sites": [["Zr", "4a", 0, 0, 0], ["Zr", "4c", 0, 0.4143, 0.25], ["Zr", "8f", 0, 0.2604, 0.6022], ["C", "8f", 0, 0.3648, 0.0618], ["Sb", "4c", 0, 0.108, 0.25]], "relaxed_in": "r²SCAN", "starting_structure": "a calculated one from the Alexandria database"}, "values": {"mean_charges_e": {"Zr": 1.51, "C": -2.19, "Sb": -1.64}, "charges_of_unlike_sites_e": {"Zr1": 1.75, "Zr2": 1.21, "Zr3": 1.53}, "mean_basin_volumes_Å3": {"Zr": 14.8, "C": 16.0, "Sb": 30.1}}, "ground_state": {"method": "r²SCAN", "program": "our DFT code", "energy_above_hull_meV_per_atom": 68, "magnetic_order": "none"}, "run_times": {"this_property": ["Our DFT code, r²SCAN single point with Bader charges (14 atoms, 384 k-points): 21 s on 16 vCPUs (Intel Xeon)."]}}